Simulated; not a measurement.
{"formula": "Ba2IrAuGe", "space_group": "P4/nmm", "property": "orbital make-up of the electronic states", "method": {"name": "r²SCAN, with Löwdin's projections of the states", "program": "our DFT code", "known_error": "In our tests on 61 crystals, our DFT code and VASP agreed within 0.05 eV on a centre and 1 point on a share nine times in ten, but another choice of orbitals often changes a share by 10 to 60% of itself, and typically moves a centre by 0.1 eV, or by 0.3 for an early metal's d and 0.7 for a metal's p."}, "notes": ["Our DFT code projects the states on free atoms' orbitals, made orthogonal by Löwdin's method, and our own script averages over energy, so counts and shares are approximate.", "A shell's centre is the mean energy of the middle 80% of its filled states, over all its element's atoms, and its marks are the means around their 10% and 90% points. Its count includes its share of the bonds, so a formally empty shell has one too.", "Energies are from the Fermi level, and states are counted down to −12 eV, or −17 for Ba 5p, Ge 4s and Ge 4p. A shell may have gaps between its marks, so its centre is a mean and needn't be a level. Weight in a distant band can pull a mark far out, and the centre too.", "Densities of states are of both spins, and are converged to about 5%, except beside narrow peaks and in dips. Those at the Fermi level are averaged over about 0.1 eV, so beside a steep edge they take in its tail.", "The rest of the states lies in shells that aren't named, such as most elements' outer s, or in no orbital, as between the atoms. Most metals' empty p shells aren't projected on, so their neighbours' counts and shares take in part of that weight.", "The empty d shell of Ba is projected on for the shares, and not for the counts.", "The d shell of Ba is wide enough to take in part of the neighbours' states, so its weight at the Fermi level can be too high.", "These states are calculated without spin–orbit coupling, which would split Au 5d, Ba 5p and Ir 5d."], "values": {"filled_shells": {"Ba 5p": {"electrons_per_atom": 6.0, "centre_eV": -14.18, "lower_mark_eV": -14.4, "upper_mark_eV": -13.9}, "Ir 5d": {"electrons_per_atom": 8.2, "centre_eV": -3.13, "lower_mark_eV": -5.3, "upper_mark_eV": -1.6}, "Au 5d": {"electrons_per_atom": 9.8, "centre_eV": -4.95, "lower_mark_eV": -5.2, "upper_mark_eV": -4.8}, "Ge 4s": {"electrons_per_atom": 1.6, "centre_eV": -8.98, "lower_mark_eV": -10.5, "upper_mark_eV": -2.8}, "Ge 4p": {"electrons_per_atom": 3.2, "centre_eV": -3.51, "lower_mark_eV": -6.2, "upper_mark_eV": -1.1}}, "states_at_the_fermi_level_per_eV_per_atom": 0.66, "mean_states_per_eV_per_atom_in_ranges_from_the_fermi_level": {"−1.5 to 0 eV": 0.39, "−0.3 to 0 eV": 0.5, "0 to 0.3 eV": 0.64, "0 to 1.5 eV": 0.82}, "shares_at_the_fermi_level_percent": {"Ba 5d": 50, "Ir 5d": 9, "Ge 4p": 8, "Ge 4s": 1, "Au 5d": 1, "the rest": 31}, "states_at_the_fermi_level_per_eV_per_atom_of_its_element": {"Ba 5d": 0.81, "Ir 5d": 0.3, "Au 5d": 0.029, "Ge 4s": 0.042, "Ge 4p": 0.26}}, "structure": {"origin_choice": 2, "cell": {"a": 4.364, "c": 16.338}, "sites": [["Ba", "2c", 0.25, 0.25, 0.1679], ["Ba", "2c", 0.25, 0.25, 0.5927], ["Ir", "2a", 0.75, 0.25, 0], ["Au", "2c", 0.25, 0.25, 0.3794], ["Ge", "2c", 0.25, 0.25, 0.9242]], "relaxed_in": "r²SCAN", "starting_structure": "a calculated one from the Alexandria database"}, "ground_state": {"method": "r²SCAN", "program": "our DFT code", "energy_above_hull_meV_per_atom": 64, "magnetic_order": "none"}, "notes_on_the_results": {"notes": ["Within 1.5 eV of the Fermi level the density of states, per eV and atom and averaged over about 0.1 eV, is highest (1.33) at +1.45 eV. Within 1.5 eV of the Fermi level it is lowest (0.24) at −0.90 eV."]}, "run_times": {"this_property": ["Our DFT code, r²SCAN single point with density of states, 2 runs (10 atoms, 192 k-points, 900-point k-mesh for the density of states): 21 to 24 s each on 16 vCPUs (AMD EPYC).", "Of these, the runs added for the analysis of the shells (methods run: r²SCAN) used 6.4 vCPU-minutes.", "Of these, the runs added for the analysis of the Fermi level (methods run: r²SCAN) used 5.6 vCPU-minutes.", "A calculation may also rest on runs that weren't added for it."]}}